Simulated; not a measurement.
{"formula": "GeO2", "space_group": "Cc", "property": "infrared spectrum", "method": {"name": "r²SCAN, from the harmonic vibrations at Γ and the Born charges", "program": "dft", "known_error": "In our tests of r²SCAN on 200 measured infrared and Raman lines of 41 crystals, half of the frequencies were within 1.6% and nine in ten within 7%, soft ones worst, but no intensity was compared with a measurement."}, "notes": ["By symmetry, the optical modes are 16A′ + 17A″, seen in both Raman and infrared spectra.", "Only a few kinds of bond are examined in naming a mode's motion, so it may also stretch others.", "The lines are at their harmonic, transverse frequencies. Stability away from Γ wasn't calculated. Intensities are areas, averaged over directions and for a mole of the formula as it's written. A relative one has the largest as 100. Brackets give the direction of the field that is absorbed. Only the main shares of the kinetic energy are given.", "The remaining notes are on the crystal's structure and ground state.", "The gap in r²SCAN is typically 20 to 30% too narrow, by our tests."], "caution": "Some of these results are doubtful; see the notes after them.", "structure": {"cell": {"a": 5.12, "b": 8.881, "c": 8.526, "beta": 91.7}, "sites": [["Ge", "4a", 0, 0.1197, 0], ["Ge", "4a", 0.0051, 0.2192, 0.627], ["O", "4a", 0.3322, 0.1265, 0.0503], ["O", "4a", 0.3347, 0.2683, 0.6339], ["O", "4a", 0.404, 0.3148, 0.3158], ["O", "4a", 0.4158, 0.43, 0.0037]], "relaxed_in": "r²SCAN", "starting_structure": "a calculated one from the Alexandria database"}, "values": {"infrared_active_lines": 33, "strongest_line_cm-1": 840, "its_intensity_km_per_mol": 391, "total_intensity_km_per_mol": 1808, "highest_polar_longitudinal_frequency_cm-1": 1017, "lines": [{"frequency_cm-1": 33, "symmetry": "A″ (∥ b)", "relative_intensity": 0, "raman_active": true, "kinetic_energy": "O 65%, Ge 35%"}, {"frequency_cm-1": 51, "symmetry": "A′ (⊥ b)", "relative_intensity": 0, "raman_active": true, "kinetic_energy": "Ge 58%, O 42%"}, {"frequency_cm-1": 62, "symmetry": "A″ (∥ b)", "relative_intensity": 0, "raman_active": true, "kinetic_energy": "O 62%, Ge 38%"}, {"frequency_cm-1": 150, "symmetry": "A′ (⊥ b)", "relative_intensity": 0, "raman_active": true, "kinetic_energy": "O 88%"}, {"frequency_cm-1": 171, "symmetry": "A″ (∥ b)", "relative_intensity": 0, "raman_active": true, "kinetic_energy": "O 60%, Ge 40%"}, {"frequency_cm-1": 174, "symmetry": "A′ (⊥ b)", "relative_intensity": 1, "raman_active": true, "kinetic_energy": "O 80%, Ge 20%"}, {"frequency_cm-1": 188, "symmetry": "A″ (∥ b)", "relative_intensity": 1, "raman_active": true, "kinetic_energy": "Ge 56%, O 44%"}, {"frequency_cm-1": 220, "symmetry": "A″ (∥ b)", "relative_intensity": 0, "raman_active": true, "kinetic_energy": "O 66%, Ge 34%"}, {"frequency_cm-1": 225, "symmetry": "A′ (⊥ b)", "relative_intensity": 3, "raman_active": true, "kinetic_energy": "O 84%, Ge 16%"}, {"frequency_cm-1": 264, "symmetry": "A″ (∥ b)", "relative_intensity": 10, "raman_active": true, "kinetic_energy": "O 80%, Ge 20%"}, {"frequency_cm-1": 266, "symmetry": "A″ (∥ b)", "relative_intensity": 4, "raman_active": true, "kinetic_energy": "Ge 53%, O 47%"}, {"frequency_cm-1": 278, "symmetry": "A′ (⊥ b)", "relative_intensity": 0, "raman_active": true, "kinetic_energy": "O 73%, Ge 27%"}, {"frequency_cm-1": 280, "symmetry": "A′ (⊥ b)", "relative_intensity": 30, "raman_active": true, "kinetic_energy": "O 69%, Ge 31%"}, {"frequency_cm-1": 288, "symmetry": "A″ (∥ b)", "relative_intensity": 6, "raman_active": true, "kinetic_energy": "O 70%, Ge 30%"}, {"frequency_cm-1": 296, "symmetry": "A′ (⊥ b)", "relative_intensity": 11, "raman_active": true, "kinetic_energy": "Ge 63%, O 37%"}, {"frequency_cm-1": 303, "symmetry": "A′ (⊥ b)", "relative_intensity": 0, "raman_active": true, "kinetic_energy": "Ge 69%, O 31%"}, {"frequency_cm-1": 320, "symmetry": "A″ (∥ b)", "relative_intensity": 5, "raman_active": true, "kinetic_energy": "O 50%, Ge 50%"}, {"frequency_cm-1": 388, "symmetry": "A′ (⊥ b)", "relative_intensity": 3, "raman_active": true, "kinetic_energy": "O 88%"}, {"frequency_cm-1": 444, "symmetry": "A″ (∥ b)", "relative_intensity": 4, "raman_active": true, "kinetic_energy": "O 87%"}, {"frequency_cm-1": 466, "symmetry": "A″ (∥ b)", "relative_intensity": 0, "raman_active": true, "kinetic_energy": "Ge 53%, O 47%"}, {"frequency_cm-1": 497, "symmetry": "A′ (⊥ b)", "relative_intensity": 3, "raman_active": true, "kinetic_energy": "O 53%, Ge 47%"}, {"frequency_cm-1": 550, "symmetry": "A′ (⊥ b)", "relative_intensity": 32, "raman_active": true, "kinetic_energy": "O 60%, Ge 40%"}, {"frequency_cm-1": 558, "symmetry": "A″ (∥ b)", "relative_intensity": 7, "raman_active": true, "kinetic_energy": "O 65%, Ge 35%"}, {"frequency_cm-1": 567, "symmetry": "A′ (⊥ b)", "relative_intensity": 8, "raman_active": true, "kinetic_energy": "O 66%, Ge 34%"}, {"frequency_cm-1": 588, "symmetry": "A″ (∥ b)", "relative_intensity": 7, "raman_active": true, "kinetic_energy": "O 63%, Ge 37%"}, {"frequency_cm-1": 840, "symmetry": "A′ (⊥ b)", "relative_intensity": 100, "raman_active": true, "kinetic_energy": "O 90%", "motion": "stretches Ge–O"}, {"frequency_cm-1": 840, "symmetry": "A″ (∥ b)", "relative_intensity": 9, "raman_active": true, "kinetic_energy": "O 90%", "motion": "stretches Ge–O"}, {"frequency_cm-1": 861, "symmetry": "A′ (⊥ b)", "relative_intensity": 7, "raman_active": true, "kinetic_energy": "O 90%", "motion": "stretches Ge–O"}, {"frequency_cm-1": 863, "symmetry": "A″ (∥ b)", "relative_intensity": 91, "raman_active": true, "kinetic_energy": "O 89%", "motion": "stretches Ge–O"}, {"frequency_cm-1": 888, "symmetry": "A′ (⊥ b)", "relative_intensity": 90, "raman_active": true, "kinetic_energy": "O 90%", "motion": "stretches Ge–O"}, {"frequency_cm-1": 950, "symmetry": "A″ (∥ b)", "relative_intensity": 3, "raman_active": true, "kinetic_energy": "O 95%", "motion": "stretches Ge–O"}, {"frequency_cm-1": 974, "symmetry": "A′ (⊥ b)", "relative_intensity": 18, "raman_active": true, "kinetic_energy": "O 99%", "motion": "stretches Ge–O"}, {"frequency_cm-1": 1009, "symmetry": "A″ (∥ b)", "relative_intensity": 3, "raman_active": true, "kinetic_energy": "O 91%", "motion": "stretches Ge–O"}]}, "ground_state": {"method": "r²SCAN", "program": "dft", "energy_above_hull_meV_per_atom": 90, "magnetic_order": "none"}, "notes_on_the_results": {"notes": ["The second strongest line, at 863 cm⁻¹, is 91% as strong as the strongest, so a small error could make them change places.", "The Born charges, as means over directions and each element's atoms, are 3.38 for Ge and −1.69 for O. A line's dipole needn't follow from the mean Born charges, since their principal values run from −3.16 to −1.01 for O.", "The stiffness against its softest strain is too small, or too uncertain, to tell whether the structure is mechanically stable.", "The remaining notes are on the crystal's structure and ground state.", "The crystal lies 90 meV per atom above another structure of this formula, one from the Materials Project in space group P4_2/mnm."]}, "run_times": {"this_property": ["r²SCAN DFPT Γ-point phonons, permittivity and Born charges with their ground state (12 atoms, 48 k-points, further k-points of its own for the field's response): 31 s on 16 vCPUs (Intel Xeon)."]}}